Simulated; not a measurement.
{"fragment": "CH2C(C)NC", "formula": "C4H2N", "face": "CoSi(100)", "about": "Part of a network of reactions for the thermal atomic layer deposition of CoSi on itself. The slab was cut from the crystal at rev-vdW-DF2's lattice (a = 4.419 Å), and is 7.5 Å thick, with its lowest 50% of atoms held and Co and Si outermost. In rev-vdW-DF2 it had the lowest surface energy, by only 1 to 3%, of 29 endings of 6 low-index faces that aren't polar, each in its smallest cell, at chemical potentials midway between those of the film's equilibria with its two neighbouring solids. In rev-vdW-DF2's tests of this slab with Cl, CO and an adatom, a finer k-mesh than the energies' moved an energy of adsorption by up to 0.008 eV (0.5%), a wider cell (where the site was the same) by 0.005 eV (0.3%), and more held layers by 0.01 eV (0.7%), where the percentages are of those energies' mean size. The clean slab has no moment in rev-vdW-DF2, but r²SCAN+rVV10 has a magnetic state that is 20 meV an atom lower, which isn't used.", "method": "Plane-wave PAW DFT. rev-vdW-DF2 made the structures and vibrations, from starts that learned potentials proposed, and r²SCAN+rVV10, optB88-vdW and RPBE are single points on those structures. optB88-vdW is close kin to rev-vdW-DF2, so their agreement shows little, and RPBE has no dispersion, so it binds large fragments too weakly. A star marks what is adsorbed. Each fragment is alone in its cell on a clean face, where a film that grows is crowded and rough. Energies are electronic, with no zero-point energy unless they say so. The slab is Co48Si48, with its lowest 48 atoms held, in a cell of 1.17 nm² by 25 Å, with a dipole correction. Its k-mesh is 2×2 shifted for structures and 3×3 for energies, which are extrapolated from a Gaussian smearing of 0.2 eV. Each energy had a search for lower electronic states. rev-vdW-DF2's also tested for a magnet, and the other methods have spin only where it found one. Free molecules and solids were relaxed in rev-vdW-DF2 too, in cells and meshes of their own, and each method has one cutoff for them and the slab. Atoms count as bonded within 1.22 times the sum of their covalent radii plus 0.1 Å, and hollows of different stacking aren't told apart. Wavenumbers are with the slab held still, so by the reduced mass the stretch of a bond to one of its atoms is too low, by up to about half where that atom is much the lighter.", "search": "The learned potential PET-MAD relaxed 112 starts, which were made by docking it at random sites. It then tried 96 changes to the lowest. Another learned potential relaxed 144 more starts. DFT relaxed 5 of the proposed structures.", "known_errors": ["Against 9 binding energies of H, O and small molecules on Ru, Rh and Ir, derived from measurements, the mean absolute error was 0.33 eV (29% of the mean size) in rev-vdW-DF2, 0.49 (43%) in r²SCAN+rVV10, 0.33 (29%) in optB88-vdW and 0.29 (25%) in RPBE. In rev-vdW-DF2, all of them were too strong. RPBE's error is mostly that of NH₃ and two alkanes, which it binds too weakly or not at all. In rev-vdW-DF2, 7 differences between them of over 0.2 eV (0.61 on average) were 25% off, and 100% had the right sign. So rev-vdW-DF2 missed our pass mark (0.2 eV and 25%, with differences under 50% off and 85% right in sign). Trends between faces are barely tested. No measured case had a halogen, a precursor or a large ligand, or was on Mo or a compound.", "A random 75 early fragments were searched again, about three times as hard and from another seed. In rev-vdW-DF2 that found a state over 0.1 eV lower (3% of a mean formation energy) in 6 of them, by at most 0.8 eV. The larger ones among them had had about 50 to 65 starts on PET-MAD, where later ones have 112."], "first_starts_that_became_something_else_on_PET-MAD": {"cyclo[C(NC)CCH2]*": 3, "cyclo[C(CH2)CCN]*": 1}, "formation_energy_eV": {"reaction": "4 CH4(g) + NH3(g) → CH2C(C)NC* + 8.5 H2(g)", "rev-vdW-DF2": 6.04, "r²SCAN+rVV10": 6.65, "optB88-vdW": 6.01, "RPBE": 7.7, "range": "1.69 eV, 26% of their mean size (0.64 eV without RPBE)", "signs": "agree"}, "in_rev-vdW-DF2": {"bonded": "C to 1 Co (×2); C to 2 Co and 2 Si", "bonds_to_the_slab_Å": {"C1–Co(s)": [1.77], "C4–Si(s)": [1.83, 1.94], "C4–Co(s)": [2.18, 2.22], "C5–Co(s)": [2.13]}, "own_bonds_Å": {"C1–N2": 1.24, "N2–C3": 1.42, "C3–C4": 1.46, "C3–C5": 1.41, "C5–H6": 1.09, "C5–H7": 1.09}, "bader_charge_e": -1.93, "bader_charges_e": {"C1": 0.51, "N2": -1.27, "C3": 0.35, "C4": -1.49, "C5": -0.13, "H6": 0.05, "H7": 0.05}, "work_function_eV": {"clean": 4.79, "with_it": 4.82}, "d_band_centre_of_the_bonded_atoms_when_clean_eV": -1.12, "largest_move_of_a_slab_atom_Å": 0.34, "wavenumbers_cm-1": "155 200 253 308 361 387 419 439 536 602 678 717 854 865 998 1166 1296 1434 1681 3033 3125", "poses_and_their_eV_above_it_on_the_structures_mesh": [["C to 1 Co (×2); C to 2 Co and 2 Si", 0.0], ["C to 1 Co (×3); C to 2 Co and 1 Si", 0.2], ["C to 1 Co (×3); C to 2 Co and 2 Si", 0.34], ["C to 1 Co; C to 2 Co and 2 Si", 0.35], ["C to 1 Co (×3); C to 1 Co and 2 Si", 0.35]], "structure_Å": "C1 0.00 0.00 1.49; N2 1.00 -0.31 2.15; C3 2.16 -0.93 1.63; C4 2.88 -0.18 0.60; C5 2.50 -2.23 2.05; H6 3.55 -2.52 2.04; H7 1.89 -2.67 2.84; Co(s) -1.06 0.23 0.09; Co(s) 1.34 -0.35 -0.95; Si(s) 3.47 -1.35 -0.83; Si(s) 2.84 1.59 0.12; Co(s) 4.98 0.23 0.01; Co(s) 1.89 -2.81 0.08"}, "run_times": ["a search for a fragment's poses with the learned potential PET-MAD (103 atoms): 976 s on 16 vCPUs (Intel Xeon).", "relaxations with a learned potential, and not DFT (103 atoms): 20 s on one shared H100.", "rev-vdW-DF2 relaxation of a slab, 6 runs (96 to 103 atoms): 26 to 554 s each on 16 vCPUs (AMD EPYC, Intel Xeon).", "rev-vdW-DF2 single point on a slab, with a search for lower electronic states, 3 runs (96 to 103 atoms): 18 to 529 s each on 16 vCPUs (AMD EPYC).", "r²SCAN+rVV10 single point on a slab, with a search for lower electronic states, 2 runs (96 to 103 atoms): 162 to 173 s each on 16 vCPUs (AMD EPYC).", "optB88-vdW single point on a slab, with a search for lower electronic states, 2 runs (96 to 103 atoms): 42 to 62 s each on 16 vCPUs (AMD EPYC).", "RPBE single point on a slab, with a search for lower electronic states, 2 runs (96 to 103 atoms): 36 to 41 s each on 16 vCPUs (AMD EPYC).", "rev-vdW-DF2 force constants of an adsorbate by finite differences in the DFT code, 2 runs (103 atoms): 306 to 867 s each on 16 vCPUs (AMD EPYC, Intel Xeon)."]}